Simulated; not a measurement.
{"series": "CHCHCC*, on the clean faces of conductors", "what_changes": "the face", "about": "These values are gathered from the members' own records, and the series may have further members that aren't given here. A pair of members is compared in the methods that have both. The methods disagree on it if two put it in opposite orders, each by more than any stated margin, and it's otherwise too close to tell if one is within that margin. Signs are counted likewise. A percentage is null where the mean size is within the margin. Agreement between methods doesn't show that they're right.", "quantities": [{"quantity": "the energy of 4 CH4(g) → CHCHCC* + 7 H2(g), in eV", "methods_and_checks": ["Plane-wave PAW DFT. rev-vdW-DF2 made the structures and vibrations, from starts that learned potentials proposed, and r²SCAN+rVV10, optB88-vdW and RPBE are single points on those structures. optB88-vdW is close kin to rev-vdW-DF2, so their agreement shows little, and RPBE has no dispersion, so it binds large fragments too weakly. A star marks what is adsorbed. Each fragment is alone in its cell on a clean face, where a film that grows is crowded and rough. Energies are electronic, with no zero-point energy unless they say so. Against 9 binding energies of H, O and small molecules on Ru, Rh and Ir, derived from measurements, the mean absolute error was 0.33 eV (29% of the mean size) in rev-vdW-DF2, 0.49 (43%) in r²SCAN+rVV10, 0.33 (29%) in optB88-vdW and 0.29 (25%) in RPBE. In rev-vdW-DF2, all of them were too strong. RPBE's error is mostly that of NH₃ and two alkanes, which it binds too weakly or not at all. In rev-vdW-DF2, 7 differences between them of over 0.2 eV (0.61 on average) were 25% off, and 100% had the right sign. So rev-vdW-DF2 missed our pass mark (0.2 eV and 25%, with differences under 50% off and 85% right in sign). Trends between faces are barely tested. No measured case had a halogen, a precursor or a large ligand, or was on Mo or a compound."], "members": [{"member": "Al₃Ta(110)", "rev-vdW-DF2": 5.45, "r²SCAN+rVV10": 6.16, "optB88-vdW": 5.35, "RPBE": 6.59}, {"member": "Al₃Ti(110)", "rev-vdW-DF2": 5.31, "r²SCAN+rVV10": 5.99, "optB88-vdW": 5.2, "RPBE": 6.5}, {"member": "C54-TiSi₂(131)", "rev-vdW-DF2": 4.35, "r²SCAN+rVV10": 5.01, "optB88-vdW": 4.35, "RPBE": 5.69}, {"member": "CoAl(110)", "rev-vdW-DF2": 4.84, "r²SCAN+rVV10": 5.28, "optB88-vdW": 4.89, "RPBE": 6.08}, {"member": "CoSi₂(110)", "rev-vdW-DF2": 5.44, "r²SCAN+rVV10": 5.92, "optB88-vdW": 5.47, "RPBE": 6.71}, {"member": "CoSi₂(111)", "rev-vdW-DF2": 6.0, "r²SCAN+rVV10": 6.46, "optB88-vdW": 5.97, "RPBE": 7.14}, {"member": "Cu(111)", "rev-vdW-DF2": 6.82, "r²SCAN+rVV10": 7.05, "optB88-vdW": 6.82, "RPBE": 8.11}, {"member": "Ir(100)", "rev-vdW-DF2": 3.6, "r²SCAN+rVV10": 3.93, "optB88-vdW": 3.78, "RPBE": 5.03}, {"member": "IrAl(110)", "rev-vdW-DF2": 5.45, "r²SCAN+rVV10": 5.89, "optB88-vdW": 5.53, "RPBE": 6.67}, {"member": "Mo(110)", "rev-vdW-DF2": 3.07, "r²SCAN+rVV10": 3.47, "optB88-vdW": 3.19, "RPBE": 4.43}, {"member": "Mo(111)", "rev-vdW-DF2": 3.2, "r²SCAN+rVV10": 3.61, "optB88-vdW": 3.39, "RPBE": 4.61}, {"member": "Mo(321)", "rev-vdW-DF2": 2.91, "r²SCAN+rVV10": 3.3, "optB88-vdW": 3.07, "RPBE": 4.32}, {"member": "Ni₂Al₃(10-11)", "rev-vdW-DF2": 4.76, "r²SCAN+rVV10": 5.34, "optB88-vdW": 4.63, "RPBE": 5.84}, {"member": "PtSi(011)", "rev-vdW-DF2": 5.73, "r²SCAN+rVV10": 6.12, "optB88-vdW": 5.59, "RPBE": 6.53}, {"member": "Rh(100)", "rev-vdW-DF2": 3.88, "r²SCAN+rVV10": 4.19, "optB88-vdW": 4.02, "RPBE": 5.35}, {"member": "RhAl(110)", "rev-vdW-DF2": 5.89, "r²SCAN+rVV10": 6.41, "optB88-vdW": 5.93, "RPBE": 7.12}, {"member": "Ru(10-15)", "rev-vdW-DF2": 3.55, "r²SCAN+rVV10": 3.93, "optB88-vdW": 3.7, "RPBE": 4.96}, {"member": "RuAl(110)", "rev-vdW-DF2": 4.52, "r²SCAN+rVV10": 4.9, "optB88-vdW": 4.64, "RPBE": 5.82}, {"member": "Ti₅Si₃(0001)", "note": "It has no spin in r²SCAN+rVV10, which would make the slab a stronger magnet. Its energy includes rev-vdW-DF2's change with spin less the clean slab's, of -0.02 eV. It had the program's warning on its electronic state: unconfirmed state.", "rev-vdW-DF2": 3.69, "r²SCAN+rVV10": 4.29, "optB88-vdW": 3.73, "RPBE": 5.14}, {"member": "β-Mo₂N(001)", "rev-vdW-DF2": 4.18, "r²SCAN+rVV10": 4.68, "optB88-vdW": 4.24, "RPBE": 5.65}, {"member": "η₂-CuAl(001)", "rev-vdW-DF2": 6.09, "r²SCAN+rVV10": 6.85, "optB88-vdW": 5.82, "RPBE": 7.02}], "agreement": {"margin": 0.05, "all methods but RPBE": {"on_each_member's_sign": {"agree": 21, "disagree": 0}, "on_each_pair's_order": {"agree": 194, "disagree": 9, "too_close_to_tell": 7}}, "all methods": {"on_each_member's_sign": {"agree": 21, "disagree": 0}, "on_each_pair's_order": {"agree": 190, "disagree": 12, "too_close_to_tell": 8}}, "r²SCAN+rVV10 against rev-vdW-DF2": {"on_each_member's_sign": {"agree": 21, "disagree": 0}, "on_each_pair's_order": {"agree": 199, "disagree": 5, "too_close_to_tell": 6}, "mean_difference": 0.479, "mean_absolute_difference_as_percent_of_the_mean_size": 10.2, "mean_absolute_difference_in_changes_between_members_as_percent_of_their_mean_size": 12.2}, "optB88-vdW against rev-vdW-DF2": {"on_each_member's_sign": {"agree": 21, "disagree": 0}, "on_each_pair's_order": {"agree": 200, "disagree": 2, "too_close_to_tell": 8}, "mean_difference": 0.0276, "mean_absolute_difference_as_percent_of_the_mean_size": 2.2, "mean_absolute_difference_in_changes_between_members_as_percent_of_their_mean_size": 10.5}, "RPBE against rev-vdW-DF2": {"on_each_member's_sign": {"agree": 21, "disagree": 0}, "on_each_pair's_order": {"agree": 197, "disagree": 5, "too_close_to_tell": 8}, "mean_difference": 1.27, "mean_absolute_difference_as_percent_of_the_mean_size": 26.9, "mean_absolute_difference_in_changes_between_members_as_percent_of_their_mean_size": 14.9}}}]}